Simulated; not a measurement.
{"formula": "LaCuSnTeSe2", "space_group": "Cmcm", "property": "electric field gradients and quadrupole couplings", "method": {"name": "r²SCAN+rVV10", "program": "dft", "known_error": "In our tests on 74 crystals, 83 quadrupole couplings of various elements lay typically 10% from the measured ones, and within 25% four times in five, though small ones can be far off."}, "notes": ["The gradients are for atoms at rest. Vzz is the tensor's principal value of largest size. A coupling is the size of eQVzz/h, for the isotope's tabulated quadrupole moment Q (Stone, IAEA, INDC(NDS)-0833, 2021).", "Spin–orbit coupling is left out, which can move the gradients at and beside Sn and Te. In our tests it moved some heavy elements' by next to nothing, and Bi's in Bi₂Se₃ by over half.", "The remaining notes are on the crystal's structure and ground state.", "r²SCAN+rVV10 puts Cu's and Ag's filled d levels too high, so such a compound's gap is typically 0.6 to 1.1 eV too narrow, and can close."], "caution": "Some of these results are doubtful; see the notes after them.", "values": {"sites": {"La": {"Vzz_1e21_V_per_m2": 1.93, "asymmetry": 0.72, "isotope": "139La", "quadrupole_coupling_size_MHz": 9.64, "highest_NQR_line_MHz": 1.95}, "Cu": {"Vzz_1e21_V_per_m2": 1.85, "asymmetry": 0.82, "Vzz_axis": "along a", "isotope": "63Cu", "quadrupole_coupling_size_MHz": 9.83, "highest_NQR_line_MHz": 5.44}, "Sn": {"Vzz_1e21_V_per_m2": 2.65, "asymmetry": 0.89}, "Te": {"Vzz_1e21_V_per_m2": -22.5, "asymmetry": 0.07}, "Se": {"Vzz_1e21_V_per_m2": 6.55, "asymmetry": 0.65}}}, "structure": {"cell": {"a": 4.181, "b": 13.525, "c": 11.672}, "sites": [["La", "4a", 0, 0, 0], ["Cu", "4c", 0, 0.4705, 0.25], ["Sn", "4c", 0, 0.7825, 0.25], ["Te", "4c", 0, 0.0936, 0.25], ["Se", "8f", 0, 0.3594, 0.0836]], "relaxed_in": "r²SCAN+rVV10", "starting_structure": "a calculated one from the Open Quantum Materials Database"}, "ground_state": {"method": "r²SCAN+rVV10", "program": "dft", "energy_above_hull_meV_per_atom": 131, "magnetic_order": "none"}, "notes_on_the_results": {"notes": ["By Löwdin's projections, Cu's d orbitals hold 9.78 electrons, and dxy + dx²−y² − (dxz + dyz)/2 − dz² is −0.01, with z along the axis of Vzz. These counts move charge from anions to cations, so they compare only between sites with like neighbours, and to about 0.03 electron. A positive imbalance makes Vzz more positive, but uneven p orbitals, which aren't counted, often outweigh it.", "Where the asymmetry is near 1, Vzz's sign and axis say little."]}, "run_times": {"this_property": ["r²SCAN+rVV10 single point with electric field gradients (12 atoms, 108 k-points): 37 s on 4 vCPUs (AMD EPYC).", "r²SCAN+rVV10 single point (12 atoms, 108 k-points): 48 s on 4 vCPUs (AMD EPYC).", "Together these used 5.7 vCPU-minutes."]}}